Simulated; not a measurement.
{"formula": "Sc2MgPd3", "space_group": "P-3m1", "property": "electric field gradients and quadrupole couplings", "method": {"name": "r²SCAN", "program": "our DFT code", "known_error": "In our tests on 74 crystals, 83 quadrupole couplings of various elements lay typically 10% from the measured ones, and within 25% four times in five, though small ones can be far off."}, "notes": ["The gradients are for atoms at rest. Vzz is the tensor's principal value of largest size. A coupling is the size of eQVzz/h, for the isotope's tabulated quadrupole moment Q (Stone, IAEA, INDC(NDS)-0833, 2021). A site's number counts its element's sites in the structure's order."], "caution": "Some of these results are doubtful; see the notes after them.", "values": {"sites": {"Sc1": {"Vzz_1e21_V_per_m2": 0.42, "asymmetry": 0.0, "Vzz_axis": "along c (towards a neighbouring Pd)", "isotope": "45Sc", "quadrupole_coupling_size_MHz": 2.22, "highest_NQR_line_MHz": 0.477}, "Sc2": {"Vzz_1e21_V_per_m2": 0.9, "asymmetry": 0.0, "Vzz_axis": "along c (towards a neighbouring Pd)", "isotope": "45Sc", "quadrupole_coupling_size_MHz": 4.8, "highest_NQR_line_MHz": 1.03}, "Sc3": {"Vzz_1e21_V_per_m2": -0.23, "asymmetry": 0.0, "Vzz_axis": "along c (towards a neighbouring Pd)", "isotope": "45Sc", "quadrupole_coupling_size_MHz": 1.2, "highest_NQR_line_MHz": 0.258}, "Mg": {"Vzz_1e21_V_per_m2": -0.01}, "Pd1": {"Vzz_1e21_V_per_m2": 2.41, "asymmetry": 0.0, "isotope": "105Pd", "quadrupole_coupling_size_MHz": 38.5, "highest_NQR_line_MHz": 11.5}, "Pd2": {"Vzz_1e21_V_per_m2": 1.35, "asymmetry": 0.0, "isotope": "105Pd", "quadrupole_coupling_size_MHz": 21.5, "highest_NQR_line_MHz": 6.45}, "Pd3": {"Vzz_1e21_V_per_m2": -1.55, "asymmetry": 0.0, "isotope": "105Pd", "quadrupole_coupling_size_MHz": 24.7, "highest_NQR_line_MHz": 7.42}}}, "structure": {"cell": {"a": 4.604, "c": 11.247}, "sites": [["Sc", "1a", 0, 0, 0], ["Sc", "1b", 0, 0, 0.5], ["Sc", "2d", "1/3", "2/3", 0.1744], ["Mg", "2d", "1/3", "2/3", 0.6667], ["Pd", "2c", 0, 0, 0.2497], ["Pd", "2d", "1/3", "2/3", 0.4205], ["Pd", "2d", "1/3", "2/3", 0.9206]], "relaxed_in": "r²SCAN", "starting_structure": "a calculated one from the Alexandria database"}, "ground_state": {"method": "r²SCAN", "program": "our DFT code", "energy_above_hull_meV_per_atom": 0, "magnetic_order": "none"}, "notes_on_the_results": {"notes": ["At Sc1, a coarser mesh of k-points changes the gradient by 6%.", "At Sc3, a coarser mesh of k-points changes the gradient by 22%.", "The gradient at Pd1, Pd2 and Pd3 is what is left of large parts that cancel. In our repeats of gradients over 0.3 × 10²¹ V/m² that passed our other checks, our DFT code's and VASP's sizes differed by over a quarter at 3 of 36 sites of Pd and 12 of 55 of Pt.", "At Mg, Pd1, Pd2 and Pd3, a coarser mesh of k-points may change the gradient by up to a quarter, or by 0.04 × 10²¹ V/m² where it is small.", "At Mg the asymmetry comes out as 0.00, and 25Mg's coupling and highest NQR line as 0.062 and 0.019 MHz. Only Vzz is given as a value, and it shows only that the gradient is near zero, since in a metal so small a one may be mostly the k-mesh's noise."]}, "run_times": {"this_property": ["Our DFT code, r²SCAN single point with electric field gradients, 2 runs (12 atoms): 12 s (605 k-points) and 15 s (1,125 k-points) on 16 vCPUs (Intel Xeon)."]}}